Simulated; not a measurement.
{"property": "capture of carriers at a defect's level", "host": "Hf₀.₅Zr₀.₅O₂ in hafnia's polar orthorhombic form, with Hf and Zr in alternate (001) planes", "formula": "HfZrO4", "space_group": "Pc", "defect": "Sr on a site of Hf next to Sr on a site of Hf", "symbol": "Sr_Hf–Sr_Hf", "level": "(+1/0)", "series": ["Capture at the levels of Sr_Hf–Sr_Hf in Hf₀.₅Zr₀.₅O₂ in hafnia's polar orthorhombic form, with Hf and Zr in alternate (001) planes", "Capture at the (+1/0) level of Sr_Hf in Hf₀.₅Zr₀.₅O₂ in hafnia's polar orthorhombic form, with Hf and Zr in alternate (001) planes, alone and with a neighbouring defect"], "method": "Every value is calculated by DFT, and not measured, in our plane-wave PAW DFT code. Each is under its method's name: the screened hybrid HSE06; DD-r²SCAN, which is r²SCAN with a share of 1/ε∞ = 0.205 of unscreened exact exchange; the middle-range hybrid HISS; or plain r²SCAN, whose gap is too narrow. The cell has 144 sites, on r²SCAN's lattice, with one mean-value k-point and smooth cutoffs centred on 510 eV (HSE06 and HISS) and 540 eV (DD-r²SCAN and r²SCAN). Each charge's start came from a search of many sites, shapes and spins in r²SCAN and HSE06, on an earlier build. HSE06 relaxed those starts. To find two states that a downhill path joins, one charge's structure is then given the other charge and relaxed. Each method relaxed both states at those spins, and followed each along the line through the minima, with closed shells kept unpolarised. Lower electronic states were searched for at both minima's structures, and not at the other points. The points take a looser SCF tolerance than the default, which moved a test's energy by under 0.2 meV. Where the carrier leaves its orbital on the defect, the difference of the two curves is extended as a straight line. Levels have Kumagai and Oba's correction (Phys. Rev. B 89, 195205), and count from that method's own band edges. The ions beyond the cell are added, as a second vibration that a point charge displaces, to the relaxation energies, Huang–Rhys factors, light, barriers and cross-sections. Cross-sections follow Alkauskas, Yan and Van de Walle (Phys. Rev. B 90, 075202), on each method's anharmonic curves. All take HSE06's electron–phonon coupling with the bands within 26 meV of the edge, uncorrected for the cell's charge, and a point charge's Sommerfeld factor at HSE06's harmonic mean mass. That analysis is by our own code. There is no spin–orbit coupling, dispersion term, vibrational entropy or narrowing of the gap by vibrations.", "lab_check": {"result": "This kind missed most of the marks that were set before it was compared with measurements. Only its levels passed. The figures are HSE06's, mostly for Si, Ge and GaN, and no gate oxide or silicon nitride was checked.", "levels": "Passed in HSE06 and DD-r²SCAN, and missed in the other two. 55 of 57 were found, and missed by 0.13 eV on average (10% of the gap), and by up to 0.67. DD-r²SCAN's missed by 0.13, HISS's by 0.18 and r²SCAN's by 0.28. Differences within a host missed by 0.14 eV, which is 90% of their mean size, though those over 0.2 eV had the right sign in 93% of pairs. The only three in oxides (Ga₂O₃ and ZnO) were all about 0.4 eV too shallow (34 to 71% of their depth). HSE06's gaps of GaN and AlN are 8% too narrow, and the other hybrids' 5 to 16% too wide. Oxides' gaps may be further off.", "relaxation_energies": "Missed. 20 were too large by 0.17 eV on average (53% of the measured mean), as an offset and not a factor, and the other hybrids' were larger still. In GaN about 0.07 eV of that comes from how the measured ones are defined. Changes within a host were good to 28%, and those over 0.1 eV had the right sign in 96% of pairs. Ten phonon energies were 37% too low, largely as they leave out the ions beyond the cell.", "light": "Missed. All 16 energies were too low, by 0.45 eV on average (17%; DD-r²SCAN's missed by 12% and HISS's by 11%) and by up to 1.3 in ZnO, though changes over 0.2 eV within a host all had the right sign. Ten widths in GaN were within 11% on average, but their order was unreliable.", "cross_sections": "Missed badly. 30 of 44 got a value. The 16 that release under three times their relaxation energy were off by a median factor of 10, and by up to 10⁵. The other 14 were off by a median factor of about 6,000, and by up to 10¹⁰ or more, nearly all too low, as were all 7 at attractive centres.", "barriers": "Missed. The cross-sections' own had a value for only 11, which missed by 0.02 eV on average, or as much as their size. Of the 16 classical barriers on the curves, 8 were under 0.1 eV, and the rest were 0.12 to 2.3 eV. So a high barrier or a small cross-section here doesn't show that the real capture is slow."}, "known_error": "A random sample, of 69 levels of 25 defects, was repeated in HSE06 in a cell about twice as large, at one k-point. In gaps over 2 eV the levels moved by 0.3% of the gap on average, the relaxation energies by 1.5% of their mean and the barriers by 5% of theirs. In narrower gaps those were 1.3%, 7% and 27%, the last mostly in a few cases. Cross-sections typically moved under twofold, but at worst by over 10⁵ (in Ge). By the later, fuller set of those repeats, about one in nine distances between the minima, and one in seven Huang–Rhys factors, moved by 10% or more. Searching 26 crossings in all coordinates changed their barriers by about 20% of their mean, and lowered 5 by over 0.1 eV. In a small cell, VASP's HSE06 repeated 172 sums of the two relaxation energies to 0.3% of their mean in the wider gaps, and to 0.5% in the narrower. In one more it ended in another electronic state, and was 55% higher. A barrier that rests on an extended curve is rough. Searching 61 defects again, with three times the random moves, found a lower state at 7 of their 183 stable charges (4%).", "definitions": "Q is the mass-weighted distance along the straight line from the higher charge's minimum (x = 0) to the lower's (x = 1). A charge's relaxation energy is its energy at the other's structure above its own minimum. Its phonon energy is from the cell's curvature along Q about that minimum, and its Huang–Rhys factor counts the phonons in its relaxation. A barrier on the curves is the least classical energy at which the two states meet, with the carrier at its band's edge. Tunnelling or a crossing off the line can make a real activation energy far lower, and a repulsive centre's field adds to it. Marcus's is (released − λ)²/4λ, for the mean relaxation energy λ, where the two are within twofold. A capture is inverted if it releases more than the final charge's relaxation energy. Light's energies are vertical ones, between the level and that band's edge. They're given where they lie in the gap and both charges keep the carrier on the defect, and don't show that it glows. A width is at half height, for a Gaussian. It takes one vibration along the line for all those in the cell, and so is narrower than they would give wherever soft and stiff ones both take part. A cross-section is for direct capture by many phonons alone, into one final structure, and is the coefficient over √(3kT/m), with the density-of-states mass. It leaves out capture through excited or hydrogen-like states, other vibrations, Auger capture and light, so a real one can be far larger. The carrier is taken to be in its band, though many oxides trap holes by themselves. A host's atom between the sites, with an empty site beside it, has sometimes just swung aside by about 1 Å, with its bonds whole. A small v is a vacancy.", "notes_with_values_in_HSE06_unless_they_name_another_method": ["In this host HSE06 traps a hole with no defect, about 0.35 eV from its band's edge. So a defect binds one only by as much as its level is deeper than that."], "band_gap_eV": {"HSE06": 5.62, "DD-r²SCAN": 6.33, "HISS": 6.49, "r²SCAN": 4.47}, "level_above_valence_band_eV": {"HSE06": 0.76, "DD-r²SCAN": 1.13, "HISS": 1.22, "r²SCAN": 0.12}, "distance_between_the_minima_u½Å": {"HSE06": 3.16, "DD-r²SCAN": 3.15, "HISS": 3.18, "r²SCAN": 2.9}, "longest_move_of_an_atom_Å": {"HSE06": 0.19, "DD-r²SCAN": 0.2, "HISS": 0.2, "r²SCAN": 0.16}, "part_of_each_relaxation_energy_from_ions_beyond_the_cell_eV": 0.29, "states": [{"charge": 1, "net_spin_μB": 1, "structure_in_HSE06": "One O lies between the sites, with 1 O at 1.43 Å, 1 Zr at 2.07 Å and 2 Sr at 2.29 to 2.44 Å. One O lies between the sites, with 1 O at 1.44 Å, 2 Zr at 2.14 to 2.22 Å and 1 Hf at 2.47 Å. One Sr lies on a 7-fold site of Hf, with 8 O at 2.27 to 3.02 Å. One Sr lies on a 7-fold site of Hf, with 6 O at 2.29 to 2.40 Å. A 3-fold site of O is empty, 1.90 Å from the O, 4.16 Å from the O and 2.24 Å from the Sr. A 3-fold site of O is empty, 1.66 Å from the O, 1.26 Å from the O and 4.10 Å from the Sr. The two empty sites are 2.97 Å apart.", "relaxation_is_a_rough_one_from_an_extended_curve_in": "HSE06, DD-r²SCAN and r²SCAN", "relaxation_energy_eV": {"HSE06": 1.19, "DD-r²SCAN": 1.28, "HISS": 1.39, "r²SCAN": 0.63}, "phonon_energy_meV": {"HSE06": 30, "DD-r²SCAN": 31, "HISS": 32, "r²SCAN": 26}, "Huang_Rhys_factor": {"HSE06": 34.0, "DD-r²SCAN": 36.0, "HISS": 38.0, "r²SCAN": 17.0}}, {"charge": 0, "net_spin_μB": 0, "structure_in_HSE06": "One O lies between the sites, with 1 O at 1.43 Å, 1 Zr at 2.07 Å and 2 Sr at 2.29 to 2.45 Å. One O lies between the sites, with 1 O at 1.44 Å, 2 Zr at 2.13 to 2.22 Å and 1 Hf at 2.47 Å. One Sr lies on a 7-fold site of Hf, with 8 O at 2.25 to 3.05 Å. One Sr lies on a 7-fold site of Hf, with 6 O at 2.29 to 2.41 Å. A 3-fold site of O is empty, 1.91 Å from the O, 4.17 Å from the O and 2.26 Å from the Sr. A 3-fold site of O is empty, 1.65 Å from the O, 1.28 Å from the O and 4.10 Å from the Sr. The two empty sites are 2.97 Å apart.", "relaxation_energy_eV": {"HSE06": 1.6, "DD-r²SCAN": 1.62, "HISS": 1.69, "r²SCAN": 1.32}, "phonon_energy_meV": {"HSE06": 33, "DD-r²SCAN": 33, "HISS": 34, "r²SCAN": 32}, "Huang_Rhys_factor": {"HSE06": 44.0, "DD-r²SCAN": 43.0, "HISS": 45.0, "r²SCAN": 36.0}}], "electron_capture": {"reaction": "Sr_Hf–Sr_Hf(+1) + e⁻ → Sr_Hf–Sr_Hf(0)", "centre": "attractive", "energy_released_eV": {"HSE06": 4.86, "DD-r²SCAN": 5.2, "HISS": 5.28, "r²SCAN": 4.35}, "barrier_rests_on_an_extended_curve_in": "r²SCAN", "Marcus's_barrier_eV": {"HSE06": 2.15, "DD-r²SCAN": 2.42, "HISS": 2.26}, "emitted_light_eV": {"HSE06": 3.26, "DD-r²SCAN": 3.58, "HISS": 3.58, "r²SCAN": 3.02}, "its_width_at_0_K_eV": {"HSE06": 0.64, "DD-r²SCAN": 0.64, "HISS": 0.65, "r²SCAN": 0.6}, "doubts_on_the_cross_section": "In HSE06 the capture releases over three times its relaxation energy, where one vibration gives far too little, and other routes usually take over. An attractive centre often captures much faster through its hydrogen-like states.", "direct_multiphonon_cross_section_at_300_K_cm²": {"HSE06": "under 1e-24", "DD-r²SCAN": "under 1e-24", "HISS": "under 1e-24", "r²SCAN": "under 1e-24"}, "in_HSE06": {"coupling_eV_per_u½Å": 0.016, "coupling_taken_at": "Sr_Hf–Sr_Hf(+1)", "Sommerfeld_factor_at_300_K": 9.2}}, "hole_capture": {"reaction": "Sr_Hf–Sr_Hf(0) + h⁺ → Sr_Hf–Sr_Hf(+1)", "centre": "neutral", "energy_released_eV": {"HSE06": 0.76, "DD-r²SCAN": 1.13, "HISS": 1.22, "r²SCAN": 0.12}, "barrier_rests_on_an_extended_curve_in": "HSE06, DD-r²SCAN and r²SCAN", "barrier_on_the_curves_eV": {"HSE06": 0.05, "DD-r²SCAN": 0.01, "HISS": 0.01}, "Marcus's_barrier_eV": {"HSE06": 0.07, "DD-r²SCAN": 0.02, "HISS": 0.02}, "absorbed_light_that_frees_the_carrier_eV": {"HSE06": 2.36, "DD-r²SCAN": 2.75, "HISS": 2.91, "r²SCAN": 1.44}, "doubts_on_the_cross_section": "The coupling along the line is very weak, as it is where symmetry forbids it, so other vibrations, or a band just past the edge, may carry the capture.", "direct_multiphonon_cross_section_at_300_K_cm²": {"HSE06": 2.7e-17, "DD-r²SCAN": 1.2e-16, "HISS": 1.2e-16, "r²SCAN": 8.2e-19}, "its_range_among_the_hybrids_in_decades": 0.6, "in_HSE06": {"coupling_eV_per_u½Å": 0.0022, "coupling_taken_at": "Sr_Hf–Sr_Hf(+1)", "Sommerfeld_factor_at_300_K": 1.0, "coefficient_at_300_K_cm³_per_s": 2e-10, "cross_section_cm²": {"150 K": 2.6e-17, "450 K": 2.7e-17}, "its_activation_energy_near_300_K_eV": 0.0}}, "agreement_between_methods": {"the_level_lies": {"in the gap's lower half": "HSE06, DD-r²SCAN, HISS and r²SCAN"}, "the_lower_barrier_on_the_curves_is": {"the hole's": "HSE06, DD-r²SCAN, HISS and r²SCAN"}, "the_electron's_capture_is": {"inverted": "HSE06, DD-r²SCAN, HISS and r²SCAN"}, "the_hole's_capture_is": {"not inverted": "HSE06, DD-r²SCAN, HISS and r²SCAN"}, "range_of_λ_among_the_hybrids_as_percent_of_its_mean": 10}, "atoms_in_HSE06": {"orbital_that_takes_the_carrier": "By Löwdin's projections at x = 0.5 and one k-point, which can make like atoms differ, it has 52% on O7 (mostly p) and 27% on O13 (mostly p), and 10% on the half of the atoms that is furthest from the defect.", "bonds_and_near_distances_that_change_most_Å_from_+1_to_0": ["O7–O13 2.09 → 2.41", "Zr4–O13 2.186 → 2.048", "Zr3–O7 2.120 → 1.996", "O12–Zr3 2.193 → 2.314", "O11–Sr1 3.240 → 3.348", "O11–Hf2 2.386 → 2.291", "Hf1–O14 2.051 → 2.129"], "columns": "atom | place at x = 0, in Å from the defect's middle | move to x = 1, in Å | moments at x = 0 and 1, in μB | Bader charges likewise", "nearest_atoms": ["O1 | -0.33 -0.30 0.33 | 0.01 -0.01 0.01 | 0.00 0.00 | -0.72 -0.72", "Sr1 | -2.23 -1.29 -0.84 | 0.02 -0.06 0.02 | 0.04 0.00 | 1.61 1.59", "O3 | -1.41 -0.30 1.27 | 0.01 -0.01 0.01 | 0.00 0.00 | -0.74 -0.74", "O4 | 2.21 0.26 3.34 | 0.01 0.00 0.01 | 0.00 0.00 | -0.77 -0.77", "Zr1 | 0.20 -1.61 1.85 | 0.01 -0.01 0.01 | 0.00 0.00 | 2.70 2.69", "O5 | -3.62 -2.47 0.52 | -0.01 -0.02 0.02 | 0.00 0.00 | -1.37 -1.37", "O6 | 2.40 0.24 -1.70 | 0.00 0.01 0.02 | 0.00 0.00 | -1.37 -1.37", "O7 | -2.92 0.81 -1.54 | -0.01 -0.17 -0.06 | 0.57 0.00 | -1.01 -1.37", "O8 | -1.16 2.52 -2.29 | -0.01 0.01 0.02 | 0.00 0.00 | -1.37 -1.38", "O9 | 1.78 2.88 -2.27 | -0.01 0.00 0.01 | 0.00 0.00 | -1.38 -1.38", "O10 | -1.00 2.40 0.49 | 0.00 0.01 -0.01 | 0.00 0.00 | -1.37 -1.37", "O11 | -1.50 -0.40 -3.87 | 0.00 0.00 -0.09 | 0.01 0.00 | -1.38 -1.39", "Zr3 | -2.39 1.38 -3.51 | -0.07 -0.03 0.11 | 0.00 0.00 | 2.70 2.70", "Hf1 | -4.84 1.38 -0.80 | 0.12 0.02 -0.09 | 0.00 0.00 | 2.77 2.77", "O12 | -0.82 2.30 -4.74 | 0.01 0.01 0.02 | 0.00 0.00 | -1.38 -1.38", "O13 | -3.71 2.67 -2.09 | -0.04 0.18 -0.05 | 0.33 0.00 | -1.17 -1.37", "Hf2 | -2.07 -1.41 -5.95 | 0.01 0.02 0.01 | 0.00 0.00 | 2.77 2.77", "Zr4 | -5.09 3.73 -3.42 | 0.01 0.00 -0.01 | 0.02 0.00 | 2.74 2.74", "O14 | -6.15 2.36 0.44 | 0.03 -0.02 -0.03 | 0.00 0.00 | -1.38 -1.38"]}, "curves_in_HSE06": {"columns": "x | Q in u½Å | the cell's energy in eV above its own minimum, of Sr_Hf–Sr_Hf(+1) | of Sr_Hf–Sr_Hf(0). Brackets mark a point that the curve leaves out, as one charge's electrons are changing their state there or before it, and a dash one that wasn't obtained.", "points": ["-1.41 | -4.47 | 2.614 | (7.721)", "-1.06 | -3.37 | 1.417 | 5.791", "-0.72 | -2.27 | 0.617 | 3.984", "-0.37 | -1.17 | 0.157 | 2.503", "0.00 | 0.00 | 0.000 | 1.317", "0.25 | 0.79 | 0.065 | 0.736", "0.50 | 1.58 | 0.249 | 0.325", "0.75 | 2.37 | 0.522 | 0.081", "1.00 | 3.16 | (0.800) | 0.000", "1.33 | 4.20 | (0.952) | 0.139", "1.68 | 5.32 | – | 0.600", "2.04 | 6.45 | – | 1.401", "2.41 | 7.64 | – | 2.601"]}, "host_crystal": {"primitive_cell_Å": ["0.0000 5.0511 0.0000", "-0.0077 0.0000 5.0781", "5.2654 0.0000 -0.0080"], "supercell_matrix": [[-2, 1, -1], [1, -2, -1], [-1, -2, 1]], "nearest_image_Å": 12.5, "means_over_directions_in_r²SCAN": {"optical_permittivity": 4.88, "static_permittivity": 23.6, "mean_longitudinal_optical_phonon_meV": 83}, "masses_of_one_band_and_valley_in_HSE06": {"electron": {"density_of_states": 1.8, "harmonic_mean": 1.8}, "hole": {"density_of_states": 2.5, "harmonic_mean": 1.7}}}, "run_times": ["HSE06 relaxation and search for lower electronic states in our DFT code, 3 runs (144 atoms): 30 to 38 s each on one H100.", "HSE06 in our DFT code: both charges' relaxations, the points of both curves, and the searches for lower electronic states (144 atoms): 269 s on one H100.", "HSE06 relaxation of the perfect supercell, and band edges in the primitive cell, in our DFT code (144 atoms): 24 s on one H200.", "HSE06 electron–phonon couplings with the band edges in our DFT code (144 atoms): 105 s on one H100.", "DD-r²SCAN in our DFT code: both charges' relaxations, the points of both curves, and the searches for lower electronic states (144 atoms): 262 s on one H100.", "DD-r²SCAN relaxation of the perfect supercell, and band edges in the primitive cell, in our DFT code (144 atoms): 24 s on one H200.", "HISS in our DFT code: both charges' relaxations, the points of both curves, and the searches for lower electronic states (144 atoms): 282 s on one H100.", "HISS relaxation of the perfect supercell, and band edges in the primitive cell, in our DFT code (144 atoms): 34 s on one H200.", "r²SCAN in our DFT code: both charges' relaxations, the points of both curves, and the searches for lower electronic states (144 atoms): 1,245 s on 32 vCPUs (AMD EPYC 9755).", "r²SCAN relaxation of the perfect supercell, and band edges in the primitive cell, in our DFT code (144 atoms): 17 s on 32 vCPUs (AMD EPYC)."]}